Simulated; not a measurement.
{"formula": "Co2FeGe", "space_group": "P4/mmm", "property": "magnetic ground state among collinear orders", "method": {"name": "r²SCAN", "program": "dft", "known_error": "On metals of V to Ni other than oxides and halides in our tests, it told rightly whether a magnet has a net moment or is an antiferromagnet in 82 of 96, made strong magnets' net moments 14% too large on average, and gave moments to 13 of 22 that have no magnetic order. Its competing phases and elements may have used any of our builds. Put on one zero, their energies agreed within 0.13 meV per atom in nine of ten, but about one magnetic run in fifty ended in another state."}, "notes": ["The moments are spins alone, and a site's is that within a sphere whose radius is about 0.4 of its atom's shortest bond.", "The polarisation is averaged over about 0.1 eV.", "Moments that are too large can reverse the polarisation's sign, as they do in iron.", "r²SCAN puts the magnetic metals Cr, Fe and Co too low in energy beside many of their compounds, so one that has been made can seem unstable, most of all where that element is among its competing phases.", "In our tests r²SCAN made most magnetic metals' net moments too large, a few by over half. A weak moment can be several times too large, and even a large one may not be real."], "caution": "Some of these results are doubtful; see the notes after them.", "structure": {"cell": {"a": 2.912, "c": 5.563}, "sites": [["Co", "2g", 0, 0, 0.2454], ["Fe", "1c", 0.5, 0.5, 0], ["Ge", "1d", 0.5, 0.5, 0.5]], "relaxed_in": "r²SCAN", "starting_structure": "a calculated one from the Open Quantum Materials Database"}, "values": {"magnetic_order": "ferromagnetic", "kind_of_order_is_decided_in_this_method": true, "net_moment_μB_per_formula_unit": 6.03, "magnetisation_T": 1.49, "site_moments_μB": {"Co": 1.59, "Fe": 3.14}, "spin_polarisation_at_fermi_level_percent": 43, "list_of_orders": [{"order": "parallel spins", "energy_meV_per_magnetic_atom": 0}, {"order": "spins opposed in none of the Co–Fe pairs at 2.47 Å, none of the Co–Co pairs at 2.74 Å and all at 2.83 Å", "energy_meV_per_magnetic_atom": 62}, {"order": "spins opposed in 1/4 of the Co–Fe pairs at 2.47 Å, none of the Co–Co pairs at 2.74 Å and none at 2.83 Å", "energy_meV_per_magnetic_atom": 174}]}, "measured": ["Measured on Co2FeGe (Fm-3m): ordered moment 2.56 μB (for Fe, 5 K, powder neutron diffraction).", "Measured on Co2FeGe (L2_1, Fm-3m): saturation moment per atom 1.43 μB.", "Measured on FeCo2Ge (Fm-3m): saturation moment per atom 1.525 μB (polycrystal, magnetometry).", "Measured on FeCo2Ge (Fm-3m): saturation moment per atom 1.42 μB (polycrystal, saturation magnetisation at 5 K).", "Measured on Co2FeGe (Fm-3m): saturation moment per atom 1.39 μB (at 4.2 or 5 K).", "Measured on FeCo2Ge (Fm-3m): saturation moment per atom 1.498 μB (polycrystal, saturation magnetization).", "Measured on FeCo2Ge (Fm-3m): saturation moment per atom 1.427 μB (polycrystal, 1.8 K, VSM)."], "ground_state": {"method": "r²SCAN", "program": "dft", "energy_above_hull_meV_per_atom": 115}, "notes_on_the_results": {"notes": ["By their coarse meshes of k-points, the list's energies can be several meV off.", "The crystal lies 115 meV per atom above another structure of this formula, one from the Materials Project in space group Fm-3m.", "This is the lowest state found from 14 collinear starts. The list's distances and energies, per Co or Fe atom, are from rougher runs with fewer k-points, on the structure relaxed from parallel spins. With the two compared states relaxed and with the full k-points, the best other state lies 61 meV per Co or Fe atom higher. The list leaves out further states, from +292 up."]}}